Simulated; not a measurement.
{"material": "amorphous Ta₀.₇La₀.₃O₂.₂ on 4H-SiC", "family": "amorphous insulators on GaN and silicon carbide", "design": {"channel": "4H-SiC", "host": "Ta", "guest": "La", "share": 0.3, "nitrogen": 0}, "what": "band alignment of amorphous Ta₀.₇La₀.₃O₂.₂ on 4H-SiC(0001)", "method": "The line-up is the mean of 10 stacks in r²SCAN, and the insulator's edges are the median of 6 vibrating cells in dielectric-dependent PBE0. All were quenched with the learned potential PET-MAD. The channel's edges are HSE06's, with spin–orbit coupling. The code is our DFT code, but for the channel's lattice and spin–orbit shift and the permittivity, which are VASP's. The interfaces are abrupt, with no interlayer. A stack has a gap if r²SCAN gives it over 0.3 eV at its one k-point. The others are averaged in, and the barriers are unsound if they are the majority. The optical permittivity is from r²SCAN in VASP.", "check_against_measurements": {"summary": "Barriers for holes were compared with 18 photoemission values from three groups, mostly of simple oxides on GaN. A change of insulator within one group's values was 0.63 eV off, against 1.03 eV for predicting no change, but among the metal oxides alone it was hardly better than predicting no change. Barriers for electrons failed the same check (1.6 eV off, no better than no change), and oxynitrides, the interface's own dipole and the other properties are unchecked.", "properties": {"barrier for holes": {"bar": "missed, with an error in a change of 0.63 eV, where 0.5 was allowed and predicting no change gives 1.03", "least_change_taken_as_resolved": "0.65 eV"}}, "failed": {"barrier for electrons": "an error in a change of 1.63 eV, against a bar of 0.50 and 1.60 for predicting no change"}}, "caveats": ["The hybrid's gaps of these glasses can miss those of real films by about 2 eV either way. Silica's is 9.9 eV against a measured 8.9 (Afanas'ev and Stesmans, 2000), and MgO's barriers on GaN are 2.3 eV for holes and 0.1 for electrons, against a measured 1.2 and 2.8 (Supardan and colleagues, 2019)."], "caution": "Some of these results are doubtful; see the notes after them.", "percent_of_stacks_with_a_gap": 100.0, "channel_gap_ev": 3.137, "values": {"electron_barrier_ev": 0.494, "hole_barrier_ev": 2.091, "insulator_gap_ev": 5.723, "density_g_cm3": 7.265, "optical_permittivity": 4.108}, "standard_errors_of_sampling": {"electron_barrier_ev": 0.138, "hole_barrier_ev": 0.103, "insulator_gap_ev": 0.106, "density_g_cm3": 0.095, "optical_permittivity": 0.058}, "definitions": "The barrier for holes is the channel's valence edge less the insulator's, and that for electrons is the insulator's conduction edge less the channel's. By our own rule, the glass's valence edge passes over one filled level for every 20 anions, which in oxides usually puts it 0.2 to 0.7 eV under the highest, and with nitrogen can put it further. Its conduction edge passes over up to as many empty levels that are spread over fewer than ten atoms.", "notes_on_the_results": {"known_limit": "Against 12 measured cases on GaN and SiC, ten of this method's conduction edges were within about 0.8 eV, as often high as low. MgO's was about 3 eV too low, and that of an oxide of Al and Ti 1.5 eV too high. So a change in the barrier for electrons between insulators was no better than predicting none. "}, "run_times": ["r²SCAN and HSE06 on the channel's crystal in our DFT code (8 atoms): 8 s on 16 vCPUs (Intel Xeon).", "melt, quench and vibrations of the glass with PET-MAD, 6 runs (96 atoms): 793 to 2,011 s each on 4 vCPUs (AMD EPYC, Intel Xeon).", "r²SCAN relaxation of the glass in our DFT code, 6 runs (96 atoms): 142 to 574 s each on 16 vCPUs (AMD EPYC, Intel Xeon).", "levels of the glass in our DFT code, once with HSE06 and twice with dielectric-dependent PBE0, 6 runs (96 atoms): 222 to 411 s each on 16 vCPUs (AMD EPYC, Intel Xeon).", "melt and quench of the insulator on the channel with PET-MAD, 10 runs (276 atoms): 872 to 1,686 s each on 16 vCPUs (AMD EPYC, Intel Xeon).", "r²SCAN relaxation of the stack in our DFT code, 10 runs (372 atoms): 216 to 773 s each on 16 vCPUs (AMD EPYC, Intel Xeon)."]}